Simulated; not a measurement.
{"formula": "InZrTe2", "space_group": "R3m", "property": "orbital make-up of the electronic states", "method": {"name": "r²SCAN+rVV10, with Löwdin's projections of the states", "program": "our DFT code", "known_error": "In our tests on 61 crystals, our DFT code and VASP agreed within 0.05 eV on a centre and 1 point on a share nine times in ten, but another choice of orbitals often changes a share by 10 to 60% of itself, and typically moves a centre by 0.1 eV, or by 0.3 for an early metal's d and 0.7 for a metal's p."}, "notes": ["Our DFT code projects the states on free atoms' orbitals, made orthogonal by Löwdin's method, and our own script averages over energy, so counts and shares are approximate.", "A shell's centre is the mean energy of the middle 80% of its filled states, over all its element's atoms, and its marks are the means around their 10% and 90% points. Its count includes its share of the bonds, so a formally empty shell has one too.", "Energies are from the Fermi level, and states are counted down to −17 eV. A shell may have gaps between its marks, so its centre is a mean and needn't be a level. Weight in a distant band can pull a mark far out, and the centre too.", "Densities of states are of both spins, and are converged to about 5%, except beside narrow peaks and in dips. Those at the Fermi level are averaged over about 0.1 eV, so beside a steep edge they take in its tail.", "The rest of the states lies in shells that aren't named, such as most elements' outer s, or in no orbital, as between the atoms. Most metals' empty p shells aren't projected on, so their neighbours' counts and shares take in part of that weight.", "These states are calculated without spin–orbit coupling, which would split In 5p and Te 5p."], "structure": {"cell": {"a": 3.944, "c": 25.97}, "sites": [["In", "3a", 0, 0, 0], ["Zr", "3a", 0, 0, 0.1638], ["Te", "3a", 0, 0, 0.567], ["Te", "3a", 0, 0, 0.7598]], "relaxed_in": "r²SCAN+rVV10", "starting_structure": "a calculated one from the Alexandria database"}, "values": {"filled_shells": {"In 5s": {"electrons_per_atom": 1.8, "centre_eV": -4.29, "lower_mark_eV": -6.7, "upper_mark_eV": -1.9}, "In 5p": {"electrons_per_atom": 1.2, "centre_eV": null, "lower_mark_eV": null, "upper_mark_eV": -0.2}, "Zr 4d": {"electrons_per_atom": 3.1, "centre_eV": -2.77, "lower_mark_eV": null, "upper_mark_eV": -0.3}, "Te 5s": {"electrons_per_atom": 1.7, "centre_eV": -11.82, "lower_mark_eV": -12.4, "upper_mark_eV": -9.4}, "Te 5p": {"electrons_per_atom": 4.4, "centre_eV": -3.43, "lower_mark_eV": -5.5, "upper_mark_eV": -1.7}}, "states_at_the_fermi_level_per_eV_per_atom": 0.59, "mean_states_per_eV_per_atom_in_ranges_from_the_fermi_level": {"−1.5 to 0 eV": 0.27, "−0.3 to 0 eV": 0.51, "0 to 0.3 eV": 0.49, "0 to 1.5 eV": 0.67}, "shares_at_the_fermi_level_percent": {"Zr 4d": 53, "In 5p": 29, "Te 5p": 9, "In 5s": 3, "Te 5s": 2, "the rest": 4}, "states_at_the_fermi_level_per_eV_per_atom_of_its_element": {"In 5s": 0.066, "In 5p": 0.69, "Zr 4d": 1.25, "Te 5s": 0.019, "Te 5p": 0.11}}, "ground_state": {"method": "r²SCAN+rVV10", "program": "our DFT code", "energy_above_hull_meV_per_atom": 72, "magnetic_order": "none"}, "repeats": [{"of": "the analysis of the shells", "report": ["Where the record gives no value, any figure that this repeat has for it isn't a value either.", "Our own script projected VASP's r²SCAN+rVV10 states of our DFT code's structure on free atoms' orbitals, made orthogonal by Löwdin's method, so counts and shares are approximate.", "Filled states per atom, of the shells that this analysis covers, with their centre, and in brackets their mean energies around the 10% and the 90% mark: In 5s, 1.8 electrons at −4.28 eV (−6.66 to −1.87); In 5p, 1.2 electrons at −4.60 eV (−11.93 to −0.24); Zr 4d, 3.1 electrons at −2.77 eV (−7.44 to −0.28); Te 5s, 1.7 electrons at −11.81 eV (−12.44 to −9.38); Te 5p, 4.4 electrons at −3.43 eV (−5.52 to −1.72).", "Energies are from the Fermi level, and states are counted down to −17 eV. A shell may have gaps between its marks, and a little weight in a distant band can pull either one far out."]}, {"of": "the analysis of the Fermi level", "report": ["Where the record gives no value, any figure that this repeat has for it isn't a value either.", "Our own script projected VASP's r²SCAN+rVV10 states of our DFT code's structure on free atoms' orbitals, made orthogonal by Löwdin's method, so counts and shares are approximate.", "States at the Fermi level, per eV and per atom of each element: In 5s 0.067, In 5p 0.694, Zr 4d 1.253, Te 5s 0.018 and Te 5p 0.106. So the states there are 3% In 5s, 29% In 5p, 53% Zr 4d, 2% Te 5s, 9% Te 5p and 4% in other orbitals.", "All the states, of both spins, per eV and atom: 0.589 at the Fermi level. Below it they average 0.513 over 0.3 eV and 0.269 over 1.5 eV, and above it 0.492 and 0.674.", "Within 1.5 eV of the Fermi level, and averaged over about 0.1 eV, that density is highest (1.08) at +0.90 eV. It is lowest (0.15) at −1.00 eV."]}], "notes_on_the_results": {"notes": ["Part of In 5p lies far down, among the s bands, which pull its lower mark down to −11.9 eV, and can pull its centre too, which comes out at −4.65 eV, so neither is given as a value.", "Part of Zr 4d lies far down, among the s bands, which pull its lower mark down to −7.5 eV, so that isn't given as a value.", "Within 1.5 eV of the Fermi level the density of states, per eV and atom and averaged over about 0.1 eV, is highest (1.08) at +0.90 eV. Within 1.5 eV of the Fermi level it is lowest (0.15) at −1.00 eV."]}, "run_times": {"this_property": ["Our DFT code, r²SCAN+rVV10 single point with density of states (4 atoms, 11×11×11 k-mesh, 19×19×19 k-mesh for the density of states): 35 s on 16 vCPUs (Intel Xeon)."]}}